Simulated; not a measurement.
{"formula": "CuGa3", "space_group": "Immm", "property": "Bader charges", "method": {"name": "r²SCAN, with Bader's analysis of the density", "program": "our DFT code", "known_error": "In our tests on over 100 crystals, our DFT code's and VASP's mean charges of an element differed by 0.01 e in the median, and by about 0.3 e at most, in perchlorates, where our DFT code's match a calculation with all the electrons."}, "notes": ["Sites are numbered by element in the order of the structure's list, and are given only where an element's atoms differ by 0.05 e or more.", "A Bader charge is not an oxidation state: in a salt it's usually smaller, and in an alloy it also counts how the atoms share the space.", "Our own script averages the atoms' charges, and gives any maximum of the density on a bond between two like atoms of a non-metal or metalloid to those atoms.", "Electrons between the atoms, as in an electride, count as an atom's unless the density has a maximum there."], "structure": {"cell": {"a": 4.007, "b": 5.778, "c": 11.506}, "sites": [["Cu", "4i", 0, 0, 0.1659], ["Ga", "4g", 0, 0.2795, 0], ["Ga", "8l", 0, 0.2406, 0.3451]], "relaxed_in": "r²SCAN", "starting_structure": "a calculated one from the Alexandria database"}, "values": {"mean_charges_e": {"Cu": -0.4, "Ga": 0.13}, "charges_of_unlike_sites_e": {"Ga1": 0.04, "Ga2": 0.18}, "mean_basin_volumes_Å3": {"Cu": 14.5, "Ga": 17.4}}, "ground_state": {"method": "r²SCAN", "program": "our DFT code", "energy_above_hull_meV_per_atom": 41, "magnetic_order": "none"}, "run_times": {"this_property": ["Our DFT code, r²SCAN single point with Bader charges (8 atoms, 648 k-points): 32 s on 4 vCPUs (AMD EPYC)."]}}